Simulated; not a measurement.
{"formula": "VS3", "space_group": "P2_1/m", "property": "electric field gradients and quadrupole couplings", "method": {"name": "r²SCAN+rVV10", "program": "dft", "known_error": "In our tests on 74 crystals, none a known magnet or with a U, 83 quadrupole couplings lay typically 10% from the measured ones, but small ones can be far off, and in four salts with nearly degenerate d orbitals Fe's Mössbauer splittings were mostly 1.6 to 3 times too large."}, "notes": ["The gradients are for atoms at rest. Vzz is the tensor's principal value of largest size. A coupling is the size of eQVzz/h, for the isotope's tabulated quadrupole moment Q (Stone, IAEA, INDC(NDS)-0833, 2021). A site's number counts its element's sites in the structure's order.", "The gradients are those of the magnetic state, whose order, uneven filling of the orbitals or slight distortion can give a site a gradient or an asymmetry that the structure's symmetry forbids. Where it makes a site's atoms differ, the largest is given. An NQR line leaves out the hyperfine field of that order, which would split it.", "The remaining notes are on the crystal's structure and ground state.", "Without a U, the gap in r²SCAN+rVV10 of a compound with moments on an open d shell can be several times too narrow.", "r²SCAN+rVV10 can choose the wrong magnetic order, or give one to a crystal that really has none."], "caution": "The crystal's structure or ground state is in some doubt; see the notes after the results.", "values": {"sites": {"V": {"Vzz_1e21_V_per_m2": 7.65, "asymmetry": 0.01, "Vzz_axis": "along a", "isotope": "51V", "quadrupole_coupling_size_MHz": 9.62, "highest_NQR_line_MHz": 2.06}, "S1": {"Vzz_1e21_V_per_m2": 17.4, "asymmetry": 0.25, "isotope": "33S", "quadrupole_coupling_size_MHz": 29.3, "highest_NQR_line_MHz": 14.8}, "S2": {"Vzz_1e21_V_per_m2": 17.5, "asymmetry": 0.22, "isotope": "33S", "quadrupole_coupling_size_MHz": 29.4, "highest_NQR_line_MHz": 14.8}, "S3": {"Vzz_1e21_V_per_m2": 4.93, "asymmetry": 0.49, "isotope": "33S", "quadrupole_coupling_size_MHz": 8.28, "highest_NQR_line_MHz": 4.3}}}, "structure": {"cell": {"a": 4.859, "b": 3.341, "c": 8.851, "beta": 97.57}, "sites": [["V", "2e", 0.2143, 0.25, 0.3495], ["S", "2e", 0.0349, 0.25, 0.8182], ["S", "2e", 0.6263, 0.25, 0.8242], ["S", "2e", 0.7382, 0.25, 0.4535]], "relaxed_in": "r²SCAN+rVV10", "starting_structure": "a calculated one from the Alexandria database"}, "ground_state": {"method": "r²SCAN+rVV10", "program": "dft", "energy_above_hull_meV_per_atom": 23, "magnetic_order": "antiferromagnetic"}, "notes_on_the_results": {"notes": ["By Löwdin's projections, V's d orbitals hold 3.75 electrons, and dxy + dx²−y² − (dxz + dyz)/2 − dz² is +0.37, with z along the axis of Vzz. These counts move charge from anions to cations, so they compare only between sites with like neighbours, and to about 0.03 electron. A positive imbalance makes Vzz more positive, but uneven p orbitals, which aren't counted, often outweigh it.", "The remaining notes are on the crystal's structure and ground state.", "Learned potentials relaxed some other structures of this formula and put them higher, and DFT didn't calculate them, so one may still be lower."]}, "run_times": {"this_property": ["r²SCAN+rVV10 single point with electric field gradients (16 atoms, 160 k-points, spin-polarised): 26 s on 16 vCPUs (AMD EPYC).", "r²SCAN+rVV10 single point (16 atoms, 160 k-points, spin-polarised): 32 s on 16 vCPUs (AMD EPYC).", "Together these used 15 vCPU-minutes."]}}